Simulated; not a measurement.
{"formula": "Sr7Mn4O12", "space_group": "P2_1/c", "property": "band gap", "method": {"name": "HSE06, without phonons or spin–orbit coupling", "program": "dft", "known_error": "In our tests on 44 magnetic insulators of 3d metals, HSE06 missed the measured gap, mostly an edge of absorption, by 0.7 eV on average, and was usually too wide."}, "notes": ["Excitations within a partly filled d shell can absorb light far below this gap.", "Coordinates of k are in the reciprocal axes of the conventional cell.", "The remaining notes are on the crystal's structure and ground state.", "r²SCAN+U can choose the wrong magnetic order, or give one to a crystal that really has none."], "values": {"band_gap_eV": 2.81, "gap_type": "indirect", "valence_top_at": "zone-boundary point k = (0.5, 0, 0)", "conduction_bottom_at": "zone-boundary point k = (0, 0.5, 0)", "least_direct_gap_eV": 2.9, "least_direct_gap_at": "zone-boundary point k = (0, 0.5, 0)", "sizes_of_the_largest_moments_within_atomic_spheres_μB": {"Mn": 3.53}}, "structure": {"cell": {"a": 6.957, "b": 9.649, "c": 10.038, "beta": 93.45}, "sites": [["Sr", "2a", 0, 0, 0], ["Sr", "4e", 0.1646, 0.1498, 0.2894], ["Sr", "4e", 0.3529, 0.0105, 0.6713], ["Sr", "4e", 0.5008, 0.6824, 0.4686], ["Mn", "4e", 0.07, 0.6581, 0.9344], ["Mn", "4e", 0.2631, 0.6753, 0.727], ["O", "4e", 0.0038, 0.6023, 0.738], ["O", "4e", 0.1723, 0.2293, 0.5299], ["O", "4e", 0.1792, 0.6664, 0.3295], ["O", "4e", 0.3245, 0.5772, 0.9272], ["O", "4e", 0.3362, 0.5223, 0.6239], ["O", "4e", 0.4925, 0.2429, 0.2875]], "relaxed_in": "r²SCAN+U (U = 1.7 eV on Mn)", "starting_structure": "a measured one from the Crystallography Open Database"}, "ground_state": {"method": "r²SCAN+U", "program": "dft", "energy_above_hull_meV_per_atom": 31, "band_gap_eV": 2.19, "magnetic_order": "antiferromagnetic"}, "run_times": {"this_property": ["HSE06 single point with band energies (46 atoms, 12 k-points, bands at 7 k-points, spin-polarised): 5.2 min on 32 vCPUs (AMD EPYC)."]}}